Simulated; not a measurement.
{"material": "amorphous SiO₂/largely crystalline HfO₂ with an oxide layer of 75% Ce and 25% Tc", "family": "dipole layers between amorphous silica and largely crystalline hafnia", "design": {"dopant": "Ce", "codopant": "Tc", "share": 25}, "added_cations_1e14_per_cm2": {"Ce": 5.44, "Tc": 1.81}, "method": "Learned potentials made this structure. NEP89 quenched the two films, and PET-MAD relaxed them, and then, with every mass set to 25 u, melted the middle of the stack at 5000 K, held it at 3200 K for 4.5 ps, cooled it to 1400 K in 9 ps and then to 100 K, and relaxed it. r²SCAN at 500 eV (PAW, Γ point, dipole correction) then relaxed it for up to 12 steps, towards 0.12 eV/Å. Atoms tagged 0 stayed where the potentials put them, and those tagged 2 moved as one body. The undoped stacks' and crystalline oxides' values were calculated beforehand in the DFT code, with the same PAW files. A threshold shift is the vacuum step of a blank, which is the same stack with a layer of HfO₂, less this stack's. In trials with Tc alone, no chain of bonds joined the silica to the hafnia in 8 of 11 cells. The shift of such a cell is that of two separate faces with the oxide between them, and not of a bonded gate stack.", "check_against_measurements": "This method missed its check: for six elements, differences between mean shifts were 0.32 V off, where 0.25 was allowed and predicting no change gives 0.44. That supports a large change's direction, and not its size. The other quantities are unchecked. No measured shift was compared for Ce. No measured shift was compared for Tc.", "limits": "There is no silicon channel, gate metal or fixed charge, and the layer was put at the interface by hand. The potentials have no explicit long-range electrostatics. PET-MAD's energies favour large dipoles more than r²SCAN's do, so it probably exaggerates differences between layers. The slab's free faces can set its gap. The melt's height is fixed by an assumed volume for each oxide, which the added thickness mostly repeats.", "note": "This is one small glass. Its step scatters from glass to glass by 0.6 to 1.2 V, depending on the layer, so only the mean of many is a prediction. A state's shares are as the DFT code divides it among the atoms, and another division would give other shares.", "zero_of_the_shifts": "The blank only adds HfO₂ to HfO₂, which should shift nothing, yet its vacuum step lies 0.26 ± 0.05 V from that of the stack with no layer, for an unknown cause. So the zero of these shifts is unsure by about that much, and those from the blank were mostly more negative than the measured ones.", "threshold_shift_of_all_cells_V": {"mean": -0.52, "standard_error": 0.061, "cells": 114, "mean_from_the_stack_with_no_layer": -0.253}, "r2SCAN": {"vacuum_step_hafnia_less_silica_eV": -0.051, "slab_gap_eV": 0.61, "highest_filled_state_shares": {"Si": 0.0, "O": 0.95, "Hf": 0.05, "Ce": 0.0, "Tc": 0.0}, "lowest_empty_state_shares": {"Si": 0.0, "O": 0.05, "Hf": 0.0, "Ce": 0.94, "Tc": 0.01}, "threshold_shift_V": -1.782, "largest_force_left_eV_per_angstrom": 0.261, "dopants": {"Ce": {"effective_coordination_number": 5.05, "oxygen_bond_angstrom": 2.238, "share_of_its_oxygens_on_Si": 0.32, "share_of_its_oxygens_on_Hf": 0.57}, "Tc": {"effective_coordination_number": 4.17, "oxygen_bond_angstrom": 1.765, "share_of_its_oxygens_on_Si": 0.11, "share_of_its_oxygens_on_Hf": 0.44}}, "Si_O_Si_bridges": 44, "oxygens_on_one_Si": 8, "O_O_bonds": 0}, "structure_from_the_learned_potentials": {"cell_angstrom": [10.5, 10.5, 30.0], "elements": "Si O O O O Si O Si O O O O O O O O Si O O O O Si Si O Si Si Si Si O O O O O O O O O Si O O O Si Si O O O Si O Si Si Si Si O O Si O O O O O O O Si Si O O Si Si O Si O O Hf O O O Hf O O Hf O Hf Hf Hf O O O Hf Hf Hf O O O O O O O O O O O Hf O Hf Hf O O O Hf Hf O Hf O Hf O O O O O Hf Hf O O O O O Hf O O O O Hf Hf O Hf O O O O O O O Hf Hf O O O Ce O O O Tc O O Ce O Tc O O O Ce O O Ce Ce O O O O Ce O", "tags": "111110011001101000000000011101110111111111001001100110110110101100000001212111111121211212121212122122221121111111212222212221112212211122221222111111111111111111111111111", "positions_angstrom": [[3.209, 8.375, 12.688], [5.199, 3.451, 10.45], [8.877, 0.818, 11.382], [2.948, 7.462, 11.326], [4.201, 0.105, 10.275], [8.188, 0.898, 6.718], [1.486, 5.811, 5.069], [2.883, 0.468, 11.089], [9.265, 8.907, 12.569], [5.612, 6.841, 7.065], [10.018, 4.666, 8.328], [7.883, 2.925, 9.89], [8.235, 6.875, 11.39], [2.063, 1.444, 7.689], [7.55, 0.176, 13.514], [3.98, 1.221, 5.74], [5.26, 0.381, 6.311], [0.76, 6.857, 7.384], [5.217, 0.581, 7.911], [10.128, 4.132, 5.822], [8.543, 2.496, 7.044], [6.962, 6.324, 7.864], [1.515, 7.2, 5.978], [6.756, 0.891, 5.905], [4.861, 9.972, 9.019], [1.684, 6.447, 11.111], [9.237, 2.122, 10.446], [6.857, 1.651, 13.51], [9.312, 0.175, 5.743], [9.942, 3.102, 11.549], [7.061, 4.626, 11.683], [1.718, 5.334, 12.284], [3.102, 7.544, 6.191], [10.241, 0.332, 13.789], [3.191, 1.992, 11.588], [2.815, 9.936, 12.323], [6.291, 9.403, 9.618], [7.857, 5.76, 12.49], [1.66, 0.22, 10.023], [10.218, 1.615, 9.215], [6.613, 5.325, 9.153], [4.595, 2.833, 11.871], [1.259, 4.335, 5.782], [4.125, 8.691, 8.326], [1.624, 5.754, 9.639], [7.865, 5.227, 6.998], [2.407, 1.551, 6.058], [0.324, 7.364, 11.197], [9.363, 8.001, 11.212], [0.943, 5.465, 8.205], [9.067, 4.085, 7.077], [7.752, 9.157, 8.996], [5.679, 2.704, 20.161], [0.387, 9.993, 7.608], [9.029, 0.027, 12.802], [5.844, 1.816, 12.266], [1.448, 0.438, 5.362], [9.0, 8.994, 10.015], [4.173, 7.92, 16.506], [7.754, 7.709, 8.296], [6.945, 6.246, 13.724], [8.077, 10.421, 8.063], [6.698, 4.065, 10.207], [9.572, 3.483, 13.104], [0.643, 8.482, 5.425], [5.111, 9.277, 5.986], [0.287, 9.986, 5.984], [4.492, 8.036, 6.869], [2.027, 2.975, 5.325], [0.948, 0.635, 8.609], [1.867, 4.512, 7.285], [9.202, 5.084, 13.129], [8.41, 9.77, 23.393], [8.23, 1.578, 18.813], [4.529, 9.764, 24.879], [8.213, 4.442, 19.246], [5.214, 9.161, 18.324], [8.278, 7.702, 18.962], [8.672, 8.196, 15.437], [2.138, 2.828, 19.064], [1.016, 1.782, 17.716], [7.045, 6.139, 19.533], [0.575, 1.009, 24.49], [2.799, 8.03, 20.754], [7.295, 1.022, 23.11], [0.923, 7.857, 20.517], [0.189, 5.586, 19.093], [5.827, 1.016, 24.503], [4.547, 4.501, 20.672], [3.167, 6.254, 23.399], [8.623, 9.781, 21.305], [1.72, 9.756, 24.917], [5.131, 10.264, 14.909], [4.529, 6.258, 24.881], [3.302, 6.161, 21.232], [1.722, 6.254, 24.918], [9.918, 9.674, 19.075], [6.975, 6.27, 24.931], [1.724, 2.755, 24.917], [8.74, 6.282, 21.141], [4.579, 4.514, 22.916], [0.578, 8.007, 24.494], [4.576, 1.012, 22.918], [0.576, 4.507, 24.493], [2.353, 8.559, 17.123], [0.523, 3.048, 20.23], [4.532, 2.766, 24.872], [3.215, 1.248, 19.245], [6.887, 3.006, 18.492], [9.511, 8.168, 20.574], [9.411, 5.61, 16.761], [4.469, 1.072, 20.739], [5.729, 4.813, 18.611], [4.316, 5.916, 17.468], [9.822, 1.021, 22.906], [3.29, 9.864, 21.354], [9.827, 8.015, 22.91], [4.58, 8.006, 22.921], [9.78, 9.77, 24.864], [5.826, 4.516, 24.505], [8.413, 6.27, 23.399], [6.071, 5.723, 21.102], [7.298, 8.018, 23.113], [6.975, 2.768, 24.925], [6.972, 9.768, 24.922], [6.058, 6.283, 16.23], [9.612, 4.395, 20.748], [5.377, 7.265, 18.872], [2.049, 1.007, 23.102], [9.781, 6.265, 24.872], [5.69, 10.289, 19.803], [8.411, 2.771, 23.395], [3.165, 9.758, 23.4], [0.276, 7.785, 17.112], [8.834, 9.002, 17.368], [3.816, 10.339, 17.092], [9.824, 4.518, 22.91], [2.053, 8.005, 23.109], [7.297, 4.523, 23.115], [2.049, 4.506, 23.104], [0.289, 3.203, 14.137], [9.783, 2.766, 24.866], [5.828, 8.014, 24.508], [3.165, 2.758, 23.395], [3.227, 1.869, 15.403], [4.646, 8.127, 13.378], [1.395, 9.701, 15.77], [6.111, 4.416, 15.036], [2.035, 7.902, 13.711], [3.323, 4.456, 18.919], [5.499, 1.757, 17.305], [4.598, 1.022, 15.979], [7.166, 3.698, 16.58], [3.157, 8.747, 18.93], [9.539, 1.025, 20.249], [8.586, 2.808, 21.295], [0.467, 5.738, 17.377], [9.304, 0.247, 16.527], [3.972, 4.788, 15.789], [8.131, 2.729, 13.538], [0.148, 8.113, 14.609], [0.979, 6.041, 15.194], [6.779, 9.188, 17.058], [2.235, 4.649, 14.221], [6.147, 8.07, 15.01], [1.256, 4.234, 17.032], [3.313, 2.877, 21.248], [5.969, 2.077, 14.798], [2.316, 6.539, 17.539], [0.417, 1.236, 15.81], [4.288, 3.859, 13.098]]}, "structure_after_r2SCAN": {"cell_angstrom": [10.5, 10.5, 30.0], "elements": "Si O O O O Si O Si O O O O O O O O Si O O O O Si Si O Si Si Si Si O O O O O O O O O Si O O O Si Si O O O Si O Si Si Si Si O O Si O O O O O O O Si Si O O Si Si O Si O O Hf O O O Hf O O Hf O Hf Hf Hf O O O Hf Hf Hf O O O O O O O O O O O Hf O Hf Hf O O O Hf Hf O Hf O Hf O O O O O Hf Hf O O O O O Hf O O O O Hf Hf O Hf O O O O O O O Hf Hf O O O Ce O O O Tc O O Ce O Tc O O O Ce O O Ce Ce O O O O Ce O", "tags": "111110011001101000000000011101110111111111001001100110110110101100000001212111111121211212121212122122221121111111212222212221112212211122221222111111111111111111111111111", "positions_angstrom": [[3.184, 8.392, 12.657], [5.095, 3.468, 10.302], [8.66, 0.85, 11.173], [2.917, 7.491, 11.295], [4.155, 0.021, 10.298], [8.188, 0.898, 6.718], [1.486, 5.811, 5.069], [2.843, 0.462, 11.092], [8.958, 8.946, 12.413], [5.612, 6.841, 7.065], [10.018, 4.666, 8.328], [7.812, 2.986, 9.764], [8.248, 6.845, 11.088], [2.063, 1.444, 7.689], [7.421, 0.273, 13.408], [3.98, 1.221, 5.74], [5.26, 0.381, 6.311], [0.76, 6.857, 7.384], [5.217, 0.581, 7.911], [10.128, 4.132, 5.822], [8.543, 2.496, 7.044], [6.962, 6.324, 7.864], [1.515, 7.2, 5.978], [6.756, 0.891, 5.905], [4.861, 9.972, 9.019], [1.631, 6.526, 11.097], [9.151, 2.147, 10.295], [6.805, 1.783, 13.377], [9.312, 0.175, 5.743], [9.901, 3.088, 11.391], [6.924, 4.667, 11.601], [1.611, 5.361, 12.207], [3.102, 7.544, 6.191], [10.139, 0.384, 13.466], [3.168, 1.986, 11.557], [2.655, 9.923, 12.326], [6.304, 9.414, 9.62], [7.792, 5.842, 12.271], [1.621, 0.229, 10.026], [10.191, 1.623, 9.13], [6.541, 5.355, 9.114], [4.53, 2.912, 11.768], [1.259, 4.335, 5.782], [4.125, 8.691, 8.326], [1.559, 5.84, 9.637], [7.865, 5.227, 6.998], [2.407, 1.551, 6.058], [0.32, 7.515, 11.332], [9.32, 8.034, 11.102], [0.943, 5.465, 8.205], [9.067, 4.085, 7.077], [7.754, 9.161, 8.973], [5.432, 3.105, 19.871], [0.387, 9.993, 7.608], [8.838, 0.093, 12.594], [5.812, 1.919, 12.124], [1.448, 0.438, 5.362], [9.092, 9.025, 9.883], [4.127, 8.3, 16.215], [7.754, 7.709, 8.296], [6.959, 6.486, 13.473], [8.077, 10.421, 8.063], [6.598, 4.076, 10.121], [9.522, 3.571, 12.904], [0.643, 8.482, 5.425], [5.111, 9.277, 5.986], [0.287, 9.986, 5.984], [4.492, 8.036, 6.869], [2.027, 2.975, 5.325], [0.948, 0.635, 8.609], [1.867, 4.512, 7.285], [9.126, 5.144, 12.87], [8.107, 10.202, 23.035], [7.969, 1.905, 18.498], [4.226, 10.195, 24.521], [8.025, 4.818, 18.912], [5.046, 9.502, 18.013], [8.056, 8.113, 18.651], [8.544, 8.556, 15.211], [1.947, 3.275, 18.803], [0.926, 2.253, 17.347], [6.863, 6.515, 19.216], [0.272, 1.44, 24.132], [2.531, 8.445, 20.441], [6.991, 1.453, 22.752], [0.664, 8.241, 20.184], [0.098, 5.958, 18.766], [5.523, 1.448, 24.146], [4.314, 4.943, 20.362], [2.864, 6.686, 23.041], [8.315, 10.194, 20.956], [1.417, 10.188, 24.56], [4.91, 10.524, 14.641], [4.226, 6.69, 24.523], [3.038, 6.57, 20.876], [1.418, 6.685, 24.56], [9.717, 10.082, 18.807], [6.671, 6.702, 24.574], [1.421, 3.187, 24.559], [8.495, 6.681, 20.786], [4.276, 4.945, 22.558], [0.274, 8.438, 24.136], [4.272, 1.443, 22.56], [0.273, 4.938, 24.135], [2.255, 8.838, 16.732], [0.247, 3.396, 19.878], [4.229, 3.197, 24.515], [2.997, 1.674, 18.881], [6.678, 3.365, 18.219], [9.258, 8.578, 20.283], [9.012, 6.035, 16.664], [4.213, 1.473, 20.396], [5.537, 5.173, 18.299], [4.173, 6.267, 17.16], [9.519, 1.452, 22.548], [2.962, 10.309, 20.983], [9.523, 8.447, 22.553], [4.276, 8.438, 22.563], [9.476, 10.202, 24.506], [5.523, 4.948, 24.148], [8.109, 6.701, 23.041], [5.836, 6.153, 20.766], [6.994, 8.45, 22.755], [6.672, 3.199, 24.568], [6.669, 10.199, 24.565], [5.903, 6.56, 15.897], [9.405, 4.802, 20.417], [5.224, 7.614, 18.524], [1.745, 1.438, 22.744], [9.477, 6.696, 24.514], [5.411, 10.657, 19.499], [8.107, 3.202, 23.037], [2.862, 10.189, 23.042], [0.106, 8.173, 16.877], [8.666, 9.438, 17.124], [3.63, 10.692, 16.832], [9.521, 4.95, 22.552], [1.75, 8.437, 22.751], [6.994, 4.955, 22.757], [1.746, 4.938, 22.746], [0.232, 3.399, 13.957], [9.479, 3.198, 24.508], [5.525, 8.445, 24.15], [2.862, 3.19, 23.037], [3.098, 2.175, 15.052], [4.704, 8.296, 13.154], [1.301, 10.014, 15.396], [5.93, 4.668, 14.703], [2.185, 7.761, 13.788], [3.099, 4.921, 18.564], [5.207, 2.198, 17.019], [4.435, 1.329, 15.689], [6.976, 4.007, 16.277], [2.96, 8.97, 18.569], [9.285, 1.435, 20.009], [8.328, 3.242, 20.94], [0.136, 6.179, 17.036], [9.22, 0.606, 16.194], [3.84, 5.059, 15.517], [8.125, 2.782, 13.377], [0.022, 8.544, 14.324], [0.298, 6.456, 14.85], [6.631, 9.616, 16.776], [1.978, 5.24, 14.29], [6.16, 8.373, 14.77], [0.883, 4.659, 16.553], [3.001, 3.316, 20.855], [5.924, 2.263, 14.643], [2.15, 6.811, 16.811], [0.336, 1.609, 15.51], [4.307, 4.006, 12.933]]}, "run_times": ["melt and quench of 2 cells with the learned potential PET-MAD, 64 runs (171 atoms): 2,659 to 7,281 s each on 4 vCPUs (AMD EPYC, Intel Xeon).", "r²SCAN relaxation, 127 runs (171 atoms): 703 to 15,956 s each on 16 vCPUs (AMD EPYC, Intel Xeon).", "HSE06 single point, 4 runs (171 atoms): 905 to 3,491 s each on 16 vCPUs (AMD EPYC, Intel Xeon).", "r²SCAN relaxation, with no result as it passed its time limit: 21,604 s on 16 vCPUs (AMD EPYC)."]}